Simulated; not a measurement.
{"step": "SiF2I* → SiF2* + I*", "face": "CoSi₂(111)", "about": "Part of a network of reactions for the thermal atomic layer deposition of CoSi2 on itself. The slab was cut from the crystal at rev-vdW-DF2's lattice (a = 5.349 Å), and is 10.7 Å thick, with its lowest 50% of atoms held and Si outermost. In rev-vdW-DF2 it had the lowest surface energy of 18 endings of 9 low-index faces that aren't polar, each in its smallest cell, at chemical potentials midway between those of the film's equilibria with its two neighbouring solids. In rev-vdW-DF2's tests of this slab with Cl, CO and an adatom, a finer k-mesh than the energies' moved an energy of adsorption by up to 0.02 eV (1.6%), a wider cell (where the site was the same) by 0.01 eV (1.2%), and more held layers by 0.09 eV (7.5%), where the percentages are of those energies' mean size.", "method": "Plane-wave PAW DFT in our DFT code. rev-vdW-DF2 made the structures and vibrations, from starts that learned potentials proposed, and r²SCAN+rVV10, optB88-vdW and RPBE are single points on those structures. optB88-vdW is close kin to rev-vdW-DF2, so their agreement shows little, and RPBE has no dispersion, so it binds large fragments too weakly. A star marks what is adsorbed. Each fragment is alone in its cell on a clean face, where a film that grows is crowded and rough. Energies are electronic, with no zero-point energy unless they say so. The slab is Co36Si72, with its lowest 54 atoms held, in a cell of 1.12 nm² by 27.5 Å, with a dipole correction. Its k-mesh is 2×2 shifted for structures and 3×3 shifted for energies, which are extrapolated from a Gaussian smearing of 0.2 eV. Each energy had a search for lower electronic states. rev-vdW-DF2's also tested for a magnet, and the other methods have spin only where it found one. Wavenumbers are with the slab held still, so by the reduced mass the stretch of a bond to one of its atoms is too low, by up to about half where that atom is much the lighter. Reactants and products are each at their lowest found, and apart, from runs that aren't among those timed here. Atoms count as bonded within 1.22 times the sum of their covalent radii plus 0.1 Å, and hollows of different stacking aren't told apart.", "search": "The learned potential PET-MAD began 18 scans and 40 guesses with the bonds half made, and refined the lowest, which it also tried at 24 other places. Another learned potential climbed from 32 copies of the lowest tops. DFT tried 4 of the lowest paths, and a lower one may exist. Moves between sites and conformers are taken to be faster than the step. One calculator jumped between all these structures, which is the likely cause of any warning on its trajectory's energy.", "known_errors": ["Against 15 barriers of small molecules on Ru, Rh, Ir and NiAl, derived from measurements (three are those of functionals that match molecular beams, one of them RPBE), the mean absolute error was 0.41 eV (46% of the mean size) in rev-vdW-DF2, 0.50 (55%) in r²SCAN+rVV10, 0.35 (39%) in optB88-vdW and 0.16 (18%) in RPBE. On average rev-vdW-DF2 put the 7 from the gas 0.56 eV (77%) too low, the 5 splittings on the surface 0.29 eV (31%) too low and the 3 recombinations 0.28 eV (22%) too high. In rev-vdW-DF2, 29 differences between them of over 0.2 eV (0.87 on average) were 58% off, and 86% had the right sign. So rev-vdW-DF2 missed our pass mark (0.2 eV and 25%, with differences under 50% off and 85% right in sign). RPBE met it. Trends between faces are barely tested. No measured case had a halogen, a precursor or a large ligand, or was on Mo or a silicide.", "A random 162 steps were searched again on PET-MAD alone, about three times as hard and from another seed. In rev-vdW-DF2 its top was over 0.1 eV lower (about 14% of a typical barrier) in 24, and that much higher in 11. Only 10 of the lower ones were converged saddles that lead to the products, and those were at most 0.5 eV lower.", "As a test of the program alone, VASP made r²SCAN+rVV10 single points on the same structures for 1099 steps of smaller fragments without spin. Its barriers differed from our DFT code's by a mean 0.004 eV (0.6% of their mean size), and by at most 0.03."], "outcome": "The top is a saddle that was converged on DFT's forces, with a negative curvature along its mode. DFT relaxations from its two sides gave the structures before and after it. Those could stop at 0.05 eV/Å, so either may be a shelf and no true minimum.", "top_above_the_reactants_eV": {"rev-vdW-DF2": 0.05, "r²SCAN+rVV10": -0.07, "optB88-vdW": 0.11, "RPBE": 0.1, "range": "0.18 eV, of values near zero (0.18 eV without RPBE)"}, "reaction_energy_eV": {"rev-vdW-DF2": -0.27, "r²SCAN+rVV10": -0.43, "optB88-vdW": -0.19, "RPBE": -0.22, "range": "0.24 eV, 86% of their mean size (0.24 eV without RPBE)", "signs": "agree"}, "rates": {"about": "By transition-state theory, at kT/h over the highest in free energy of the top and the two sides, with no tunnelling, diffusion or count of equivalent paths. Where two fragments meet, a constant is per site, and is to be multiplied by both coverages. The adsorbate's atoms vibrate harmonically on a rigid slab, with imaginary modes and those under 50 cm⁻¹ raised to that, which understates the entropy of what is loosely bound.", "°C": [200, 300, 400], "forward": {"rev-vdW-DF2_zero_point_change_to_the_top_eV": -0.01, "rev-vdW-DF2_prefactor_over_the_top_at_300_°C_per_s": "2.0e+12", "log10_rate_constant_per_s": {"rev-vdW-DF2": [11.9, 12.0, 12.0], "r²SCAN+rVV10": [13.0, 12.9, 12.9], "optB88-vdW": [11.2, 11.4, 11.6], "RPBE": [11.3, 11.5, 11.6], "range": [1.8, 1.5, 1.3], "range_without_RPBE": [1.8, 1.5, 1.3]}}, "backward": {"rev-vdW-DF2_zero_point_change_to_the_top_eV": 0.0, "rev-vdW-DF2_prefactor_over_the_top_at_300_°C_per_s": "9.7e+11", "log10_rate_constant_per_s": {"rev-vdW-DF2": [8.6, 9.2, 9.6], "r²SCAN+rVV10": [8.0, 8.8, 9.3], "optB88-vdW": [8.8, 9.4, 9.8], "RPBE": [8.6, 9.2, 9.6], "range": [0.8, 0.6, 0.5], "range_without_RPBE": [0.8, 0.6, 0.5]}}}, "in_rev-vdW-DF2": {"apart": {"SiF2I*": "Si to 1 Co and 1 Si", "SiF2*": "Si to 1 Co and 1 Si", "I*": "I to 1 Co and 1 Si"}, "along_the_path": {"before": {"eV_against_the_top_on_the_structures_mesh": -0.04, "parting_Si2–I4_Å": 2.56, "bonded": "Si to 1 Co and 2 Si"}, "top": {"eV_against_the_top_on_the_structures_mesh": 0.0, "parting_Si2–I4_Å": 2.72, "bonded": "Si to 1 Co and 2 Si; I to 1 Si"}, "after": {"eV_against_the_top_on_the_structures_mesh": -0.3, "parting_Si2–I4_Å": 3.92, "bonded": "Si to 1 Co and 1 Si; I to 1 Co and 1 Si"}}, "at_the_top": {"bonds_to_the_slab_Å": {"Si2–Co(s)": [2.2], "Si2–Si(s)": [2.76, 2.88], "I4–Si(s)": [2.84]}, "own_bonds_Å": {"F1–Si2": 1.61, "Si2–F3": 1.61, "Si2–I4": 2.72}, "bader_charge_e": -0.08, "bader_charges_e": {"F1": -0.86, "Si2": 1.95, "F3": -0.86, "I4": -0.31}, "work_function_eV": {"clean": 5.15, "with_it": 5.26}, "d_band_centre_of_the_bonded_atoms_when_clean_eV": -1.26, "largest_move_of_a_slab_atom_Å": 0.25, "wavenumbers_cm-1": "21i 27 52 74 136 164 177 190 261 359 805 847", "structure_Å": "F1 0.00 0.00 2.77; Si2 0.73 1.02 1.76; F3 2.09 1.37 2.56; I4 -0.50 3.32 2.51; Co(s) 0.64 0.84 -0.43; Si(s) 0.67 3.08 -0.07; Si(s) 2.58 -0.31 0.00"}}, "notes": ["In r²SCAN+rVV10 the top lies below the reactants or the products, so the barrier is only the rise to the higher of those."], "run_times": ["a search for a fragment's poses with the learned potential PET-MAD (112 atoms): 576 s on 16 vCPUs (Intel Xeon).", "a search for a step's saddles with the learned potential PET-MAD (112 atoms): 1,742 s on 16 vCPUs (Intel Xeon).", "rev-vdW-DF2 search for a saddle and its ends in our DFT code, with the learned potential PET-MAD choosing the steps, 2 runs (112 atoms): 784 to 2,448 s each on 16 vCPUs (Intel Xeon).", "rev-vdW-DF2 relaxation of a slab in our DFT code (108 atoms): 32 s on 16 vCPUs (AMD EPYC).", "rev-vdW-DF2 single point on a slab in our DFT code, with a search for lower electronic states, 3 runs (108 to 112 atoms): 19 to 669 s each on 16 vCPUs (AMD EPYC, Intel Xeon).", "r²SCAN+rVV10 single point on a slab in our DFT code, with a search for lower electronic states, 2 runs (108 to 112 atoms): 115 to 192 s each on 16 vCPUs (AMD EPYC).", "optB88-vdW single point on a slab in our DFT code, with a search for lower electronic states, 2 runs (108 to 112 atoms): 45 to 169 s each on 16 vCPUs (AMD EPYC, Intel Xeon).", "RPBE single point on a slab in our DFT code, with a search for lower electronic states, 2 runs (108 to 112 atoms): 34 to 87 s each on 16 vCPUs (AMD EPYC).", "searches for saddles and their ends with a learned potential, and not DFT (112 atoms): 22 s on one shared H100.", "rev-vdW-DF2 force constants of an adsorbate by finite differences in our DFT code (112 atoms): 405 s on 16 vCPUs (AMD EPYC)."]}